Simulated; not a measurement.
{"formula": "Mg5AgSn4", "space_group": "P4/mmm", "property": "Mössbauer parameters", "of": {"nucleus": "119Sn"}, "method": {"name": "r²SCAN", "program": "dft", "known_error": "In our tests its isomer shifts missed 27 measured ones by 0.12 mm/s on average, and its splittings were typically a quarter off, and too large for tin(II)."}, "notes": ["The parameters are for atoms at rest. Velocities are for the γ ray of 23.87 keV. The splitting has the sign of eQVzz, for the excited level's tabulated quadrupole moment Q of −132 mb (Stone, IAEA, INDC(NDS)-0833, 2021). A site's number counts its element's sites in the structure's order.", "The isomer shift is against CaSnO₃ or SnO₂, from the density at the nucleus by a straight line that is fitted to the measured shifts of 27 sites. How well it ranks similar crystals hasn't been tested.", "Spin–orbit coupling is left out, which can move the gradients at and beside Sn. In our tests it moved some heavy elements' by next to nothing, and Bi's in Bi₂Se₃ by over half.", "The remaining notes are on the crystal's structure and ground state.", "r²SCAN puts grey tin, the reference for Sn, about 0.1 eV per atom too far below white tin, the metal (against the real difference in Mehl et al., arXiv:2010.07168). So a metal's formation energy can be about 0.1 eV too high for each Sn atom, as our fit to measured intermetallics also finds, with a wide scatter. That changes its energy above the hull only where elemental Sn is a competing phase."], "structure": {"cell": {"a": 3.288, "c": 20.747}, "sites": [["Mg", "1a", 0, 0, 0], ["Mg", "2g", 0, 0, 0.208], ["Mg", "2g", 0, 0, 0.419], ["Ag", "1d", 0.5, 0.5, 0.5], ["Sn", "2h", 0.5, 0.5, 0.1039], ["Sn", "2h", 0.5, 0.5, 0.3124]], "relaxed_in": "r²SCAN", "starting_structure": "a calculated one from the Alexandria database"}, "values": {"sites": {"Sn1": {"isomer_shift_mm_per_s": 2.45, "quadrupole_splitting_mm_per_s": 0.91, "Vzz_1e21_V_per_m2": -10.9, "asymmetry": 0, "Vzz_axis": "along c"}, "Sn2": {"isomer_shift_mm_per_s": 2.49, "quadrupole_splitting_mm_per_s": 0.66, "Vzz_1e21_V_per_m2": -7.98, "asymmetry": 0, "Vzz_axis": "along c"}}, "mean_isomer_shift_mm_per_s": 2.47}, "ground_state": {"method": "r²SCAN", "program": "dft", "energy_above_hull_meV_per_atom": 112, "magnetic_order": "none"}, "notes_on_the_results": {"notes": ["At Sn1, a coarser mesh of k-points changes the quadrupole splitting by 0.07 mm/s.", "By Löwdin's projections, Sn1's valence shell holds 1.75 s and 3.32 p electrons, of which the p orbital along the axis of Vzz holds 1.34 electrons, and the two across it 0.99 each on average; Sn2's valence shell holds 1.76 s and 3.33 p electrons, of which the p orbital along the axis of Vzz holds 1.34 electrons, and the two across it 0.99 each on average. These counts move charge from anions to cations, so they compare only between sites with like neighbours, and to about 0.03 electron. In our tests such counts followed large changes of a gradient, but not always those of about 10%. In a few test crystals an s electron was worth about +3.6 mm/s of shift, and a p electron −0.4."]}, "run_times": {"this_property": ["r²SCAN single point with electric field gradients (10 atoms, 1,764 k-points): 16 s on 16 vCPUs (AMD EPYC).", "r²SCAN single point with electric field gradients (10 atoms, 800 k-points): 36 s on 4 vCPUs (AMD EPYC).", "r²SCAN single point (10 atoms, 484 k-points): 16 s on 4 vCPUs (AMD EPYC).", "Together these used 7.7 vCPU-minutes."]}}